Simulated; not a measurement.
{"formula": "C16H15BrN2OS2", "space_group": "P-1", "property": "electric field gradients and quadrupole couplings", "method": {"name": "r²SCAN+rVV10", "program": "dft", "known_error": "In our tests on 74 crystals, 83 quadrupole couplings of various elements lay typically 10% from the measured ones, and within 25% four times in five, though small ones can be far off."}, "notes": ["The gradients are for atoms at rest. Vzz is the tensor's principal value of largest size. A coupling is the size of eQVzz/h, for the isotope's tabulated quadrupole moment Q (Stone, IAEA, INDC(NDS)-0833, 2021). A site's number counts its element's sites in the structure's order.", "Our tests had no ²H, and no ¹⁴N in a molecule. Where water or a CH₃, NH₃ or NH₄ group turns, a measured coupling is an average, and can be far smaller.", "The remaining notes are on the crystal's structure and ground state.", "In a crystal of molecules, the gap in r²SCAN+rVV10 was typically 35 to 45% narrower than by G₀W₀ in our tests."], "caution": "Some of these results are doubtful; see the notes after them.", "structure": {"cell": {"a": 6.129, "b": 11.605, "c": 11.835, "alpha": 109.92, "beta": 93.42, "gamma": 98.73}, "sites": [["C", "2i", 0.0123, 0.0733, 0.2116], ["C", "2i", -0.0064, 0.7095, 0.6858], ["C", "2i", 0.1081, 0.1985, 0.2397], ["C", "2i", 0.098, 0.581, 0.229], ["C", "2i", 0.1178, 0.3952, 0.045], ["C", "2i", 0.1263, 0.8335, 0.3519], ["C", "2i", 0.1789, 0.9578, 0.7397], ["C", "2i", 0.1874, 0.7411, 0.6404], ["C", "2i", 0.2185, 0.4818, 0.1567], ["C", "2i", 0.2294, 0.3054, 0.9754], ["C", "2i", 0.2693, 0.0034, 0.072], ["C", "2i", 0.2837, 0.8661, 0.6653], ["C", "2i", 0.4316, 0.4746, 0.1995], ["C", "2i", 0.4424, 0.2998, 0.0179], ["C", "2i", 0.4583, 0.6167, 0.8691], ["C", "2i", 0.4873, 0.902, 0.6191], ["H", "2i", 0.0491, 0.6013, 0.9881], ["H", "2i", 0.0623, 0.4238, 0.8191], ["H", "2i", 0.0801, 0.3875, 0.3367], ["H", "2i", 0.0707, 0.5759, 0.3177], ["H", "2i", 0.1489, 0.2402, 0.8883], ["H", "2i", 0.1652, 0.0222, 0.4508], ["H", "2i", 0.2581, 0.226, 0.2042], ["H", "2i", 0.2277, 0.0642, 0.0241], ["H", "2i", 0.2503, 0.055, 0.7598], ["H", "2i", 0.2868, 0.9139, 0.0067], ["H", "2i", 0.2941, 0.6225, 0.8342], ["H", "2i", 0.4244, 0.0465, 0.1323], ["H", "2i", 0.4391, 0.1709, 0.4429], ["H", "2i", 0.4691, 0.769, 0.0373], ["H", "2i", 0.5128, 0.5414, 0.286], ["O", "2i", 0.0928, 0.9761, 0.1373], ["N", "2i", 0.2313, 0.9534, 0.3893], ["N", "2i", 0.4225, 0.982, 0.3463], ["S", "2i", 0.1175, 0.2065, 0.6041], ["S", "2i", 0.2728, 0.7311, 0.2547], ["Br", "2i", 0.3206, 0.6086, 0.5435]], "relaxed_in": "r²SCAN+rVV10", "starting_structure": "a measured one from the Crystallography Open Database"}, "values": {"sites": {"C1": {"Vzz_1e21_V_per_m2": -3.46, "asymmetry": 0.1}, "C2": {"Vzz_1e21_V_per_m2": 2.68, "asymmetry": 0.18}, "C3": {"Vzz_1e21_V_per_m2": 2.25, "asymmetry": 0.17}, "C4": {"Vzz_1e21_V_per_m2": 2.72, "asymmetry": 0.41}, "C5": {"Vzz_1e21_V_per_m2": 2.83, "asymmetry": 0.2}, "C6": {"Vzz_1e21_V_per_m2": 2.18, "asymmetry": 0.7}, "C7": {"Vzz_1e21_V_per_m2": 2.1, "asymmetry": 0.17}, "C8": {"Vzz_1e21_V_per_m2": 3.26, "asymmetry": 0.91}, "C9": {"Vzz_1e21_V_per_m2": 2.47, "asymmetry": 0.65}, "C10": {"Vzz_1e21_V_per_m2": 3.17, "asymmetry": 0.04}, "C11": {"Vzz_1e21_V_per_m2": 4.54, "asymmetry": 0.04}, "C12": {"Vzz_1e21_V_per_m2": 2.13, "asymmetry": 0.22}, "C13": {"Vzz_1e21_V_per_m2": 2.88, "asymmetry": 0.09}, "C14": {"Vzz_1e21_V_per_m2": 2.93, "asymmetry": 0.15}, "C15": {"Vzz_1e21_V_per_m2": 2.99, "asymmetry": 0.14}, "C16": {"Vzz_1e21_V_per_m2": 2.33, "asymmetry": 0.46}, "H1": {"Vzz_1e21_V_per_m2": 2.84, "asymmetry": 0.06, "isotope": "2H", "quadrupole_coupling_size_MHz": 0.196, "highest_NQR_line_MHz": 0.15}, "H2": {"Vzz_1e21_V_per_m2": 2.71, "asymmetry": 0.03, "isotope": "2H", "quadrupole_coupling_size_MHz": 0.187, "highest_NQR_line_MHz": 0.142}, "H3": {"Vzz_1e21_V_per_m2": 2.9, "asymmetry": 0.06, "isotope": "2H", "quadrupole_coupling_size_MHz": 0.2, "highest_NQR_line_MHz": 0.153}, "H4": {"Vzz_1e21_V_per_m2": 2.69, "asymmetry": 0.03, "isotope": "2H", "quadrupole_coupling_size_MHz": 0.186, "highest_NQR_line_MHz": 0.141}, "H5": {"Vzz_1e21_V_per_m2": 2.87, "asymmetry": 0.07, "isotope": "2H", "quadrupole_coupling_size_MHz": 0.198, "highest_NQR_line_MHz": 0.152}, "H6": {"Vzz_1e21_V_per_m2": 2.77, "asymmetry": 0.23, "isotope": "2H", "quadrupole_coupling_size_MHz": 0.191, "highest_NQR_line_MHz": 0.154}, "H7": {"Vzz_1e21_V_per_m2": 2.86, "asymmetry": 0.08, "isotope": "2H", "quadrupole_coupling_size_MHz": 0.198, "highest_NQR_line_MHz": 0.152}, "H8": {"Vzz_1e21_V_per_m2": 2.64, "asymmetry": 0.09, "isotope": "2H", "quadrupole_coupling_size_MHz": 0.183, "highest_NQR_line_MHz": 0.141}, "H9": {"Vzz_1e21_V_per_m2": 2.84, "asymmetry": 0.07, "isotope": "2H", "quadrupole_coupling_size_MHz": 0.196, "highest_NQR_line_MHz": 0.15}, "H10": {"Vzz_1e21_V_per_m2": 2.78, "asymmetry": 0.09, "isotope": "2H", "quadrupole_coupling_size_MHz": 0.192, "highest_NQR_line_MHz": 0.149}, "H11": {"Vzz_1e21_V_per_m2": 2.87, "asymmetry": 0.06, "isotope": "2H", "quadrupole_coupling_size_MHz": 0.199, "highest_NQR_line_MHz": 0.152}, "H12": {"Vzz_1e21_V_per_m2": 2.69, "asymmetry": 0.09, "isotope": "2H", "quadrupole_coupling_size_MHz": 0.186, "highest_NQR_line_MHz": 0.143}, "H13": {"Vzz_1e21_V_per_m2": 2.68, "asymmetry": 0.09, "isotope": "2H", "quadrupole_coupling_size_MHz": 0.185, "highest_NQR_line_MHz": 0.143}, "H14": {"Vzz_1e21_V_per_m2": 2.89, "asymmetry": 0.06, "isotope": "2H", "quadrupole_coupling_size_MHz": 0.2, "highest_NQR_line_MHz": 0.153}, "H15": {"Vzz_1e21_V_per_m2": 2.83, "asymmetry": 0.07, "isotope": "2H", "quadrupole_coupling_size_MHz": 0.195, "highest_NQR_line_MHz": 0.15}, "O": {"Vzz_1e21_V_per_m2": 17.5, "asymmetry": 0.7, "isotope": "17O", "quadrupole_coupling_size_MHz": 10.8, "highest_NQR_line_MHz": 3.02}, "N1": {"Vzz_1e21_V_per_m2": -8.04, "asymmetry": 0.62, "isotope": "14N", "quadrupole_coupling_size_MHz": 3.97, "highest_NQR_line_MHz": 3.59}, "N2": {"Vzz_1e21_V_per_m2": -10.7, "asymmetry": 0.31, "isotope": "14N", "quadrupole_coupling_size_MHz": 5.3, "highest_NQR_line_MHz": 4.39}, "S1": {"Vzz_1e21_V_per_m2": 18.7, "asymmetry": 0.89, "isotope": "33S", "quadrupole_coupling_size_MHz": 31.3, "highest_NQR_line_MHz": 17.6}, "S2": {"Vzz_1e21_V_per_m2": -20.1, "asymmetry": 0.89, "isotope": "33S", "quadrupole_coupling_size_MHz": 33.8, "highest_NQR_line_MHz": 19.0}, "Br": {"Vzz_1e21_V_per_m2": 73.9, "asymmetry": 0.09, "Vzz_axis": "towards a neighbouring C", "isotope": "79Br", "quadrupole_coupling_size_MHz": 551, "highest_NQR_line_MHz": 276}}}, "ground_state": {"method": "r²SCAN+rVV10", "program": "dft", "energy_above_hull_meV_per_atom": 266, "magnetic_order": "none"}, "notes_on_the_results": {"notes": ["By Löwdin's projections, Br's p orbital along the axis of Vzz holds 1.21 electrons, and the two across it 1.94 each on average. These counts move charge from anions to cations, so they compare only between sites with like neighbours, and to about 0.03 electron. In our tests such counts followed large changes of a gradient, but not always those of about 10%.", "Where the asymmetry is near 1, Vzz's sign and axis say little.", "The remaining notes are on the crystal's structure and ground state.", "Its volume ends 6% smaller than in the measured structure from which it began. The calculation leaves out thermal and zero-point expansion."]}, "run_times": {"this_property": ["r²SCAN+rVV10 single point with electric field gradients (74 atoms, 54 k-points): 33 s on 16 vCPUs (AMD EPYC).", "r²SCAN+rVV10 single point (74 atoms, 54 k-points): 32 s on 16 vCPUs (AMD EPYC).", "Together these used 17 vCPU-minutes."]}}